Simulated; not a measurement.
{"formula": "Nb4Ru4Ir", "space_group": "I4/mmm", "property": "plasma frequency and Fermi velocity", "method": {"name": "r²SCAN", "program": "The DFT code and BoltzTraP2 26.3.1", "known_error": "In our tests on 28 metals, its plasma frequencies missed the measured ones by 13% in the median and were mostly too high, most of all in the magnets Fe and FeSn, at 1.7 and 2.6 times the measured."}, "notes": ["BoltzTraP2 interpolated the bands from 357 irreducible k-points. The sums over the Fermi surface are at 300 K, without spin–orbit coupling. The plasma frequency is Drude's, unscreened. All electrons are taken to have one mean free path λ, which isn't calculated. Correlations that make electrons heavier are left out."], "structure": {"cell": {"a": 8.459, "c": 3.933}, "sites": [["Nb", "8i", 0.3106, 0, 0], ["Ru", "8h", 0.3359, 0.3359, 0], ["Ir", "2a", 0, 0, 0]], "relaxed_in": "r²SCAN", "starting_structure": "a calculated one from the Alexandria database"}, "values": {"plasma_frequency_eV": 4.25, "rms_fermi_velocity_1e5_m_per_s": 4.22, "resistivity_times_mean_free_path_1e-16_ohm_m2": 12.3, "lowest_plasma_frequency_eV": 3.14, "highest_plasma_frequency_eV": 5.89, "resistivity_times_mean_free_path_along_best_axis_1e-16_ohm_m2": 6.58, "resistivity_times_mean_free_path_along_worst_axis_1e-16_ohm_m2": 22.0}, "ground_state": {"method": "r²SCAN", "program": "dft", "energy_above_hull_meV_per_atom": 78, "magnetic_order": "none"}, "notes_on_the_results": {"notes": ["The plasma frequency is 3.14 eV in the ab plane and 5.89 along c, with a root mean square of 4.25. On their own k-mesh, these sums have 0.61 states per eV and atom at the Fermi level.", "The resistivity times λ is 22.0 × 10⁻¹⁶ Ω m² in the ab plane and 6.58 along c, with a harmonic mean of 12.3."]}, "run_times": {"this_property": ["r²SCAN single point with band energies, 2 runs (9 atoms, 320 k-points): 19 s (bands at 150 k-points) and 24 s (bands at 78 k-points) on 4 vCPUs.", "r²SCAN single point with band energies, 3 runs (9 atoms, 320 k-points): from 8 s (bands at 320 k-points) to 17 s (bands at 357 k-points) on 16 vCPUs, summing to 33 s.", "BoltzTraP2, band interpolation and Boltzmann transport, 3 runs (9 atoms, 9 bands): from 5 s (78 irreducible k-points) to 5 s (357 irreducible k-points) on 4 vCPUs (AMD EPYC), summing to 15 s.", "Together these used 13 vCPU-minutes."]}}